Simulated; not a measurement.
{"formula": "Sc6C2NS3", "space_group": "C2/m", "property": "orbital make-up of the electronic states", "method": {"name": "r²SCAN, with Löwdin's projections of the states", "program": "our DFT code", "known_error": "In our tests on 61 crystals, our DFT code and VASP agreed within 0.05 eV on a centre and 1 point on a share nine times in ten, but another choice of orbitals often changes a share by 10 to 60% of itself, and typically moves a centre by 0.1 eV, or by 0.3 for an early metal's d and 0.7 for a metal's p."}, "notes": ["Our DFT code projects the states on free atoms' orbitals, made orthogonal by Löwdin's method, and our own script averages over energy, so counts and shares are approximate.", "A shell's centre is the mean energy of the middle 80% of its filled states, over all its element's atoms, and its marks are the means around their 10% and 90% points. Its count includes its share of the bonds, so a formally empty shell has one too.", "What a shell has below the lowest energy that is counted, as in the 2s bands of N, O and F, is left out, so its count can be short.", "Energies are from the Fermi level, and states are counted down to −12 eV. A shell may have gaps between its marks, so its centre is a mean and needn't be a level. Weight in a distant band can pull a mark far out, and the centre too.", "Densities of states are of both spins, and are converged to about 5%, except beside narrow peaks and in dips. Those at the Fermi level are averaged over about 0.1 eV, so beside a steep edge they take in its tail.", "The rest of the states lies in shells that aren't named, such as most elements' outer s, or in no orbital, as between the atoms. Most metals' empty p shells aren't projected on, so their neighbours' counts and shares take in part of that weight.", "The d shell of Sc is wide enough to take in part of the neighbours' states, so its weight in the filled states and at the Fermi level can be too high."], "structure": {"cell": {"a": 5.931, "b": 10.272, "c": 6.187, "beta": 108.62}, "sites": [["Sc", "4i", 0.2643, 0, 0.7926], ["Sc", "8j", 0.2356, 0.1667, 0.2071], ["C", "4g", 0, 0.3332, 0], ["N", "2a", 0, 0, 0], ["S", "2d", 0, 0.5, 0.5], ["S", "4h", 0, 0.1667, 0.5]], "relaxed_in": "r²SCAN", "starting_structure": "a calculated one from the Alexandria database"}, "values": {"filled_shells": {"Sc 3d": {"electrons_per_atom": 1.6, "centre_eV": -3.37, "lower_mark_eV": -6.9, "upper_mark_eV": -1.2}, "C 2p": {"electrons_per_atom": 3.5, "centre_eV": -2.4, "lower_mark_eV": -3.8, "upper_mark_eV": -1.8}, "N 2p": {"electrons_per_atom": 4.3, "centre_eV": -3.79, "lower_mark_eV": -4.9, "upper_mark_eV": -2.9}, "S 3p": {"electrons_per_atom": 4.8, "centre_eV": -4.73, "lower_mark_eV": -6.2, "upper_mark_eV": -2.9}}, "states_at_the_fermi_level_per_eV_per_atom": 0.18, "mean_states_per_eV_per_atom_in_ranges_from_the_fermi_level": {"−1.5 to 0 eV": 0.066, "−0.3 to 0 eV": 0.14, "0 to 0.3 eV": 0.23, "0 to 1.5 eV": 0.34}, "shares_at_the_fermi_level_percent": {"Sc 3d": 86, "S 3p": 5, "C 2p": 4, "N 2p": 1, "the rest": 4}, "states_at_the_fermi_level_per_eV_per_atom_of_its_element": {"Sc 3d": 0.31, "C 2p": 0.043, "N 2p": 0.028, "S 3p": 0.036}}, "ground_state": {"method": "r²SCAN", "program": "our DFT code", "energy_above_hull_meV_per_atom": 4, "magnetic_order": "none"}, "notes_on_the_results": {"notes": ["Within 1.5 eV of the Fermi level the density of states, per eV and atom and averaged over about 0.1 eV, is highest (0.61) at the upper end of that range. Within 1.5 eV of the Fermi level it is lowest (0.004) at −1.05 eV."]}, "run_times": {"this_property": ["Our DFT code, r²SCAN single point with density of states (12 atoms, 294 k-points, 1,859-point k-mesh for the density of states): 29 s on 16 vCPUs (AMD EPYC)."]}}